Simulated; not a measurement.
{"formula": "Mg12In3Bi", "space_group": "P4/mmm", "property": "plasma frequency and Fermi velocity", "method": {"name": "r²SCAN", "program": "The DFT code and BoltzTraP2 26.3.1", "known_error": "In our tests on 28 metals, its plasma frequencies missed the measured ones by 13% in the median and were mostly too high, most of all in the magnets Fe and FeSn, at 1.7 and 2.6 times the measured."}, "notes": ["BoltzTraP2 interpolated the bands from 2541 irreducible k-points. The sums over the Fermi surface are at 300 K, without spin–orbit coupling. The plasma frequency is Drude's, unscreened. All electrons are taken to have one mean free path λ, which isn't calculated. Correlations that make electrons heavier are left out."], "structure": {"cell": {"a": 4.473, "c": 18.094}, "sites": [["Mg", "1a", 0, 0, 0], ["Mg", "1b", 0, 0, 0.5], ["Mg", "2g", 0, 0, 0.2459], ["Mg", "4i", 0, 0.5, 0.1233], ["Mg", "4i", 0, 0.5, 0.3672], ["In", "1c", 0.5, 0.5, 0], ["In", "2h", 0.5, 0.5, 0.2464], ["Bi", "1d", 0.5, 0.5, 0.5]], "relaxed_in": "r²SCAN", "starting_structure": "a calculated one from the Alexandria database"}, "values": {"plasma_frequency_eV": 6.5, "rms_fermi_velocity_1e5_m_per_s": 9.73, "resistivity_times_mean_free_path_1e-16_ohm_m2": 11.9, "lowest_plasma_frequency_eV": 5.62, "highest_plasma_frequency_eV": 6.9, "resistivity_times_mean_free_path_along_best_axis_1e-16_ohm_m2": 10.7, "resistivity_times_mean_free_path_along_worst_axis_1e-16_ohm_m2": 15.5}, "ground_state": {"method": "r²SCAN", "program": "dft", "energy_above_hull_meV_per_atom": 21, "magnetic_order": "none"}, "notes_on_the_results": {"notes": ["The plasma frequency is 6.90 eV in the ab plane and 5.62 along c, with a root mean square of 6.50. On their own k-mesh, these sums have 0.39 states per eV and atom at the Fermi level.", "The resistivity times λ is 10.7 × 10⁻¹⁶ Ω m² in the ab plane and 15.5 along c, with a harmonic mean of 11.9."]}, "run_times": {"this_property": ["r²SCAN single point with band energies, 12 runs (16 atoms, 243 k-points): from 13 s (bands at 40 k-points) to 60 s (bands at 1,270 k-points) on 16 vCPUs (AMD EPYC), summing to 6.2 min.", "BoltzTraP2, band interpolation and Boltzmann transport, 6 runs (16 atoms, 12 bands): from 11 s (40 irreducible k-points) to 82 s (2,541 irreducible k-points) on 4 vCPUs (AMD EPYC), summing to 2.8 min.", "Together these used 1.9 vCPU-hours."]}}